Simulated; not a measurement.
{"formula": "Na4Co7O14", "space_group": "P-6", "property": "band gap", "method": {"name": "HSE06, without phonons or spin–orbit coupling", "program": "dft", "known_error": "In our tests on 44 magnetic insulators of 3d metals, HSE06 missed the measured gap, mostly an edge of absorption, by 0.7 eV on average, and was usually too wide."}, "notes": ["Whether the gap is direct is judged in the zone of the magnetic cell, which is twice as large as the crystal's primitive cell and folds its bands.", "The remaining notes are on the crystal's structure and ground state.", "r²SCAN+U can choose the wrong magnetic order, or give one to a crystal that really has none.", "With a U, an order of the d orbitals can distort a crystal far more than it really does."], "values": {"band_gap_eV": 2.37, "gap_type": "direct", "least_direct_gap_eV": 2.37, "sizes_of_the_largest_moments_within_atomic_spheres_μB": {"Co": 1.04}}, "structure": {"cell": {"a": 7.434, "c": 11.014}, "sites": [["Na", "1a", 0, 0, 0], ["Na", "1b", 0, 0, 0.5], ["Na", "3j", 0.0362, 0.4451, 0], ["Na", "3k", 0.4611, 0.4055, 0.5], ["Co", "2g", 0, 0, 0.2506], ["Co", "6l", 0.1426, 0.7151, 0.2488], ["Co", "6l", 0.4288, 0.1435, 0.2523], ["O", "2h", "1/3", "2/3", 0.1559], ["O", "2i", "2/3", "1/3", 0.3456], ["O", "6l", 0.0501, 0.2392, 0.1608], ["O", "6l", 0.0999, 0.4804, 0.3362], ["O", "6l", 0.2375, 0.1943, 0.3406], ["O", "6l", 0.4728, 0.3797, 0.1646]], "relaxed_in": "r²SCAN+U (U = 2.3 eV on Co)", "starting_structure": "a calculated one from the Materials Project"}, "ground_state": {"method": "r²SCAN+U", "program": "dft", "energy_above_hull_meV_per_atom": 0, "band_gap_eV": 1.33, "magnetic_order": "antiferromagnetic"}, "notes_on_the_results": {"notes": ["The remaining notes are on the crystal's structure and ground state.", "The crystal's relaxation began in space group P6_3/m with 50 atoms in the primitive cell, and didn't keep that symmetry."]}, "run_times": {"this_property": ["HSE06 single point with band energies (100 atoms, 4 k-points, bands at 1 k-point, spin-polarised): 6.7 min on 32 vCPUs (Intel Xeon)."]}}